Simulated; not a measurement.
{"formula": "LuAl2", "space_group": "Fd-3m", "property": "an error bar on a formation energy", "method": {"name": "BEEF-vdW's ensemble, starting from the crystal as relaxed in r²SCAN", "program": "VASP 6.6.1", "settings": {"compare": "elements"}, "run_in": "BEEF-vdW", "as_run": ["Energies in BEEF-vdW, by VASP. Each spread is one standard deviation over its ensemble of functionals, with the structures and densities held.", "The crystal was relaxed again in BEEF-vdW, and its volume grew by 1.5%."], "by_quantity": ["formation energy: BEEF-vdW, with its ensemble's spread"], "in_general": "The crystal, its elements and competing phases are relaxed in BEEF-vdW, which has an ensemble of variants (Wellendorff et al., 2012). All variants are GGAs with the same dispersion, so their spread misses shared errors. Of our 124 nonmagnetic compounds, 65% had a measured enthalpy within one spread. BEEF-vdW's formation enthalpies averaged 0.18 eV per atom too shallow for insulators, 0.12 for carbides, nitrides and borides, and about right for intermetallics. VASP gives the energies, their parts, forces and stresses, and ASE makes the ensemble's members from the parts. Our own scripts step the structures to their minima, take differences between phases, and work out the members' spread and shares."}, "notes": ["Energies in BEEF-vdW, by VASP. Each spread is one standard deviation over its ensemble of functionals, with the structures and densities held.", "It wasn't set against any competing phase."], "values": {"formation_energy_in_BEEF-vdW_in_eV_per_atom": -0.48, "spread_of_the_formation_energy_over_BEEF-vdW's_ensemble_in_eV_per_atom": 0.012}, "structure": {"origin_choice": 2, "cell": {"a": 7.703}, "sites": [["Lu", "8a", 0.125, 0.125, 0.125], ["Al", "16d", 0.5, 0.5, 0.5]], "relaxed_in": "r²SCAN", "starting_structure": "a calculated one from the Materials Project"}, "notes_on_the_results": {"notes": ["The crystal was relaxed again in BEEF-vdW, and its volume grew by 1.5%.", "Formation energy: −0.480 eV per atom, with a spread of 0.012, from hcp Lu (space group P6_3/mmc) and fcc Al (space group Fm-3m)."], "on_the_method": {"uncertainty_of_the_calculation": {"formation energy": "0.01 eV per atom"}}}, "run_times": {"this_calculation": ["VASP, BEEF-vdW single point, 2 runs (6 atoms): 12 s (4×4×4 k-mesh, light settings) and 20 s (432 k-points) on 16 vCPUs (Intel Xeon).", "The learned potential PET-OMat, finite-difference Hessian to precondition DFT's relaxation (6 atoms): 11 s on 4 vCPUs (Intel Xeon).", "VASP, BEEF-vdW relaxation (6 atoms, 6×6×6 k-mesh, 3 steps): 65 s on 16 vCPUs (Intel Xeon).", "VASP, BEEF-vdW single point with its error ensemble, 3 runs: from 16 s (1 atom, 19×19×19 k-mesh) to 73 s (2 atoms, 2,250 k-points) on 16 vCPUs, summing to 1.8 min.", "Together these used 55 vCPU-minutes."]}}